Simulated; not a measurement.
{"formula": "TlCr2V3S8", "space_group": "Cm", "property": "relaxed structure and formation energy", "method": {"name": "r²SCAN", "program": "our DFT code", "known_error": "On compounds other than oxides and halides in our tests, it missed measured formation enthalpies by 0.06 eV per atom and volumes by 1.6% on average. Its competing phases and elements may have used any of our builds. Put on one zero, their energies agreed within 0.13 meV per atom in nine of ten, but about one magnetic run in fifty ended in another state."}, "notes": ["The values with spin–orbit coupling rest on a further run, with no atom moved and the spins started along c. All the others leave it out. In our tests on six compounds, our DFT code and VASP differed by 0.01 eV per atom on average in the coupling's effect on the formation energy.", "The hull is built from a list of measured and predicted phases of these elements, in the same method. Most of those were relaxed by a learned potential and then loosely by DFT, which in a few left the potential's cell as it was.", "In our tests the cohesive energies of 22 transition metals missed by 0.4 eV per atom on average, and a compound carries its elements' errors in proportion.", "Without spin–orbit coupling, which lowers free atoms of Tl, Pb, Bi and Po, the cohesive energy is too high.", "A label such as Cr1 counts that element's sites, in the structure's order.", "r²SCAN can choose the wrong magnetic order, or give one to a crystal that really has none."], "caution": "Some of these results are doubtful; see the notes after them.", "values": {"formation_energy_eV_per_atom": -1.101, "energy_above_hull_meV_per_atom": 5, "cohesive_energy_eV_per_atom": 4.44, "band_gap_eV": 0.46, "gap_is_direct": false, "least_direct_gap_eV": 0.55, "density_g_per_cm3": 4.61, "volume_Å3_per_atom": 18.48, "magnetic_order": "ferrimagnetic", "kind_of_order_is_decided_in_this_method": true, "net_moment_μB_per_formula_unit": 4.0, "formation_energy_with_spin_orbit_eV_per_atom": -1.089, "band_gap_with_spin_orbit_eV": 0.46, "dimensions_of_bonding": 3, "is_polar": true, "nearest_neighbours_Å": {"V–S": 2.32, "Cr–S": 2.36, "Tl–S": 3.28}, "neighbours": {"Tl": "10 S at 3.28 to 3.59 Å and 2 Tl at 3.48 Å", "Cr1 and Cr2": "6 S at 2.36 to 2.50 Å and 1 V at 2.99 to 3.02 Å [CrS₆ octahedron, angles 87 to 96°]", "V1": "6 S at 2.35 to 2.56 Å and 1 Cr at 3.02 Å [VS₆ octahedron, angles 83 to 97°]", "V2": "6 S at 2.34 to 2.50 Å and 2 V at 3.10 Å [VS₆ octahedron, angles 85 to 97°]", "V3": "6 S at 2.32 to 2.56 Å, 1 Cr at 2.99 Å and 2 V at 3.10 Å [VS₆ octahedron, uneven bonds, angles 82 to 98°]", "S1": "3 V (1 at 2.40 and 2 at 2.42 Å), 1 Cr at 2.43 Å and 1 Tl at 3.50 Å", "S2 and S7": "3 V at 2.45 to 2.56 Å and 2 Cr at 2.48 to 2.50 Å", "S3 and S6": "3 Cr at 2.36 to 2.37 Å and 2 Tl at 3.41 to 3.59 Å", "S4": "3 V (1 at 2.34 and 2 at 2.36 Å) and 2 Tl at 3.33 Å", "S5": "3 V (2 at 2.35 and 1 at 2.50 Å) and 2 Tl at 3.28 Å", "S8": "3 V (1 at 2.32 and 2 at 2.39 Å), 1 Cr at 2.44 Å and 1 Tl at 3.52 Å"}, "shortest_distances_of_other_pairs_Å": {"Cr–Cr": 3.43}, "lowest_mixture_of_other_formulas": [{"formula": "TlCr3S5", "space_group": "C2/m", "share_of_atoms": 0.429, "formation_energy_eV_per_atom": -0.988, "structure_is_from": "the Materials Project"}, {"formula": "V5S8", "space_group": "C2/m", "share_of_atoms": 0.258, "formation_energy_eV_per_atom": -1.2, "structure_is_from": "the Materials Project"}, {"formula": "V3S4", "space_group": "C2/m", "share_of_atoms": 0.25, "formation_energy_eV_per_atom": -1.304, "structure_is_from": "the Materials Project"}, {"formula": "Tl3VS4", "space_group": "I-43m", "share_of_atoms": 0.064, "formation_energy_eV_per_atom": -0.739, "structure_is_from": "the Materials Project"}], "energy_above_that_mixture_meV_per_atom": 5}, "structure": {"cell": {"a": 17.646, "b": 3.478, "c": 8.695, "beta": 104.15}, "sites": [["Tl", "2a", 0, 0, 0], ["Cr", "2a", 0.1981, 0, 0.828], ["Cr", "2a", 0.7883, 0, 0.1621], ["V", "2a", 0.1493, 0, 0.4705], ["V", "2a", 0.4874, 0, 0.5015], ["V", "2a", 0.844, 0, 0.5161], ["S", "2a", 0.0676, 0, 0.6539], ["S", "2a", 0.2575, 0, 0.3406], ["S", "2a", 0.3228, 0, 0.0074], ["S", "2a", 0.4081, 0, 0.682], ["S", "2a", 0.5775, 0, 0.3196], ["S", "2a", 0.664, 0, 0.9832], ["S", "2a", 0.7333, 0, 0.6514], ["S", "2a", 0.9203, 0, 0.3332]], "relaxed_in": "r²SCAN", "before_relaxation": {"source": "a calculated one from the Materials Project", "space_group": "C2/m", "cell": {"a": 17.313, "b": 3.354, "c": 8.784, "beta": 102.93}, "sites": [["Tl", "2a", 0, 0, 0], ["Cr", "4i", 0.2045, 0, 0.831], ["V", "2d", 0, 0.5, 0.5], ["V", "4i", 0.1463, 0, 0.4868], ["S", "4i", 0.0716, 0, 0.6705], ["S", "4i", 0.262, 0, 0.3514], ["S", "4i", 0.3301, 0, 0.0083], ["S", "4i", 0.4141, 0, 0.6816]]}}, "notes_on_the_results": {"notes": ["A learned potential took the relaxation's first steps, and DFT finished it. Its relaxation looked for no distortion of lower symmetry, except any that an order of spins or orbitals brings. A separate calculation of its harmonic phonons, in the same method, gave an imaginary mode. That may mean that the crystal would distort at 0 K, but in a metal or a magnet it can also be only an error of that calculation. These values are for the structure as given.", "The crystal's relaxation began in space group C2/m with 14 atoms in the primitive cell, and didn't keep that symmetry.", "Through its 10 S, Tl shares faces with 2 Tl and 2 Cr, edges with 6 V, and corners with 8 Cr and 6 V. Through its 6 S, each Cr shares faces with 1 Tl and 1 V, edges with 4 Cr, and corners with 4 Tl and 6 V. Through their 6 S, V1 and V3 each share a face with 1 Cr, edges with 1 Tl and 6 V, and corners with 3 Tl and 4 Cr. Through its 6 S, V2 shares edges with 4 Tl and 6 V, and corners with 4 Cr.", "The formation energy is relative to hcp Tl, antiferromagnetic bcc Cr, bcc V and orthorhombic S₈.", "No other structure of this formula was found to lie lower.", "Against the structure on which the magnetic orders were first compared, the lowest one's relaxation shifts atoms by up to 0.14 Å.", "The band gap runs from the top of the valence bands at a point near k = (0.84, 0, 0.2) in the minority spin to the bottom of the conduction bands at a point near k = (1, 0.24, −0.44) in the other. The least direct gap within one spin lies at a point near k = (0.96, 0.24, 0.01). Here k is in the reciprocal axes of the conventional cell.", "Spin–orbit coupling changes the gap by at most a third, and on average narrows the direct gaps by under a third of the least one, so the bands are taken not to be inverted by it.", "Without a U, the gap in r²SCAN of a compound with moments on an open d shell can be several times too narrow."]}, "run_times": {"relaxation_and_ground_state": ["Our DFT code, r²SCAN single point (14 atoms, 60 k-points, spin-polarised): 20 s on 4 vCPUs (AMD EPYC).", "Our DFT code, r²SCAN single point, 34 runs (light settings): from 9 s (14 atoms, 192 k-points) to 38 s (28 atoms, 96 k-points, spin-polarised) on 16 vCPUs (AMD EPYC), summing to 12 min.", "Our DFT code, r²SCAN relaxation, 14 runs (spin-polarised): from 28 s (14 atoms, 405 k-points, 2 steps) to 1.9 min (28 atoms, 96 k-points, 8 steps) on 16 vCPUs (AMD EPYC), summing to 16 min.", "Our DFT code, r²SCAN single point with band energies, 4 runs (14 atoms, spin-polarised): from 15 s (60 k-points, bands at 20 k-points) to 75 s (480 k-points, bands at 159 k-points) on 16 vCPUs (AMD EPYC), summing to 3.4 min.", "Our DFT code, r²SCAN+SOC single point with band energies, 2 runs (14 atoms, 60 k-points): 2.2 min (bands at 20 k-points) and 11 min (with a search for the band edges over many further k-points) on 16 vCPUs (AMD EPYC).", "Together these used 12 vCPU-hours."]}}